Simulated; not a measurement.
{"fragment": "Al(N(CH3)2)(acac)", "formula": "AlC7H13NO2", "abbreviations": {"acac": "acetylacetonate, C5H7O2"}, "face": "NiAl(110)", "about": "Part of a network of reactions for the thermal atomic layer deposition of NiAl on itself. The slab was cut from the crystal at rev-vdW-DF2's lattice (a = 2.881 Å), and is 6.2 Å thick, with its lowest 50% of atoms held and Al and Ni outermost. In rev-vdW-DF2 it had the lowest surface energy of 8 endings of 5 low-index faces that aren't polar, each in its smallest cell, at chemical potentials midway between those of the film's equilibria with its two neighbouring solids. In rev-vdW-DF2's tests of this slab with Cl, CO and an adatom, a finer k-mesh than the energies' moved an energy of adsorption by up to 0.02 eV (1.2%), a wider cell (where the site was the same) by 0.01 eV (1.1%), and more held layers by 0.04 eV (2.9%), where the percentages are of those energies' mean size.", "method": "Plane-wave PAW DFT. rev-vdW-DF2 made the structures and vibrations, from starts that learned potentials proposed, and r²SCAN+rVV10, optB88-vdW and RPBE are single points on those structures. optB88-vdW is close kin to rev-vdW-DF2, so their agreement shows little, and RPBE has no dispersion, so it binds large fragments too weakly. A star marks what is adsorbed. Each fragment is alone in its cell on a clean face, where a film that grows is crowded and rough. Energies are electronic, with no zero-point energy unless they say so. The slab is Al56Ni56, with its lowest 56 atoms held, in a cell of 1.64 nm² by 25 Å, with a dipole correction. Its k-mesh is 2×2 shifted for structures and 3×3 for energies, which are extrapolated from a Gaussian smearing of 0.2 eV. Each energy had a search for lower electronic states. rev-vdW-DF2's also tested for a magnet, and the other methods have spin only where it found one. Free molecules and solids were relaxed in rev-vdW-DF2 too, in cells and meshes of their own, and each method has one cutoff for them and the slab. Atoms count as bonded within 1.22 times the sum of their covalent radii plus 0.1 Å, and hollows of different stacking aren't told apart. Wavenumbers are with the slab held still, so by the reduced mass the stretch of a bond to one of its atoms is too low, by up to about half where that atom is much the lighter.", "search": "The learned potential PET-MAD relaxed 112 starts, which were made by docking it at random sites. It then tried 96 changes to the lowest. Another learned potential relaxed 144 more starts. DFT relaxed 4 of the proposed structures.", "known_errors": ["Against 9 binding energies of H, O and small molecules on Ru, Rh and Ir, derived from measurements, the mean absolute error was 0.33 eV (29% of the mean size) in rev-vdW-DF2, 0.49 (43%) in r²SCAN+rVV10, 0.33 (29%) in optB88-vdW and 0.29 (25%) in RPBE. In rev-vdW-DF2, all of them were too strong. RPBE's error is mostly that of NH₃ and two alkanes, which it binds too weakly or not at all. In rev-vdW-DF2, 7 differences between them of over 0.2 eV (0.61 on average) were 25% off, and 100% had the right sign. So rev-vdW-DF2 missed our pass mark (0.2 eV and 25%, with differences under 50% off and 85% right in sign). Trends between faces are barely tested. No measured case had a halogen, a precursor or a large ligand, or was on Mo or a compound.", "In all 26 whole reactions that were checked against tabulated enthalpies (of metal halides, carbonyls and RuO₄), all four methods put the way from the gaseous precursor to the film too far uphill, by a mean 1.6 to 1.9 eV a molecule (47% to 57% of the mean size). Their spread doesn't show this error, and how it's shared among the steps is unknown.", "A random 75 early fragments were searched again, about three times as hard and from another seed. In rev-vdW-DF2 that found a state over 0.1 eV lower (3% of a mean formation energy) in 6 of them, by at most 0.8 eV. The larger ones among them had had about 50 to 65 starts on PET-MAD, where later ones have 112."], "first_starts_that_became_something_else_on_PET-MAD": {"Al(cyclo[C(CH3)(O)C(CH3)(O)CH])(N(CH3)2)*": 2}, "formation_energy_eV": {"reaction": "Al(solid) + 7 CH4(g) + 2 H2O(g) + NH3(g) → Al(N(CH3)2)(acac)* + 11 H2(g)", "rev-vdW-DF2": 3.13, "r²SCAN+rVV10": 3.77, "optB88-vdW": 2.66, "RPBE": 6.04, "range": "3.38 eV, 87% of their mean size (1.11 eV without RPBE)", "signs": "agree"}, "in_rev-vdW-DF2": {"bonded": "Al to 1 Al and 1 Ni; N to 1 Al", "bonds_to_the_slab_Å": {"Al1–Ni(s)": [2.3], "Al1–Al(s)": [2.85], "N20–Al(s)": [2.08]}, "own_bonds_Å": {"C2–C6": 1.49, "Al1–O7": 1.83, "C6–O7": 1.3, "C6–C8": 1.4, "C8–C10": 1.41, "C10–C11": 1.49, "Al1–O15": 1.83, "C10–O15": 1.3, "Al1–N20": 1.93, "C16–N20": 1.48, "N20–C21": 1.48}, "bader_charge_e": 0.44, "bader_charges_e": {"Al1": 2.29, "C2": 0.01, "C6": 0.71, "O7": -1.31, "C8": -0.06, "C10": 0.72, "C11": 0.01, "O15": -1.31, "C16": 0.28, "N20": -1.49, "C21": 0.29}, "work_function_eV": {"clean": 4.87, "with_it": 3.81}, "d_band_centre_of_the_bonded_atoms_when_clean_eV": -1.54, "largest_move_of_a_slab_atom_Å": 0.32, "wavenumbers_cm-1": "34 50 62 70 78 92 125 142 156 158 168 177 179 194 249 253 265 277 353 370 377 408 439 503 524 555 612 627 692 793 883 932 934 997 1006 1008 1016 1021 1079 1092 1139 1173 1210 1283 1336 1342 1354 1385 1403 1411 1412 1418 1425 1426 1434 1436 1453 1504 1520 2881 2889 2895 2901 2950 2963 2978 2991 2994 2995 3055 3056 3119", "structure_Å": "Al1 0.00 0.00 2.08; C2 -1.87 3.15 3.82; H3 -2.02 3.67 2.85; H4 -1.02 3.65 4.31; H5 -2.78 3.26 4.42; C6 -1.55 1.73 3.53; O7 -0.35 1.51 3.05; C8 -2.49 0.71 3.74; H9 -3.47 0.98 4.12; C10 -2.20 -0.66 3.57; C11 -3.20 -1.71 3.91; H12 -2.71 -2.54 4.45; H13 -3.57 -2.13 2.96; H14 -4.04 -1.33 4.49; O15 -1.07 -1.08 3.10; C16 2.66 0.41 3.02; H17 2.54 1.39 2.52; H18 2.38 0.52 4.08; H19 3.72 0.13 2.96; N20 1.81 -0.61 2.36; C21 1.95 -1.89 3.09; H22 1.32 -2.67 2.63; H23 3.00 -2.23 3.05; H24 1.65 -1.77 4.15; Al(s) 2.11 -0.78 0.31; Ni(s) -0.29 0.07 -0.21"}, "run_times": ["a search for a fragment's poses with the learned potential PET-MAD (136 atoms): 1,261 s on 16 vCPUs (AMD EPYC).", "relaxations with a learned potential, and not DFT (136 atoms): 36 s on one shared H100.", "rev-vdW-DF2 relaxation of a slab, 5 runs (112 to 136 atoms): 39 to 686 s each on 16 vCPUs (AMD EPYC, Intel Xeon).", "rev-vdW-DF2 single point on a slab, with a search for lower electronic states, 3 runs (112 to 136 atoms): 30 to 435 s each on 16 vCPUs (AMD EPYC).", "r²SCAN+rVV10 single point on a slab, with a search for lower electronic states, 2 runs (112 to 136 atoms): 181 to 240 s each on 16 vCPUs (AMD EPYC).", "optB88-vdW single point on a slab, with a search for lower electronic states, 2 runs (112 to 136 atoms): 49 to 202 s each on 16 vCPUs (AMD EPYC, Intel Xeon).", "RPBE single point on a slab, with a search for lower electronic states, 2 runs (112 to 136 atoms): 39 to 61 s each on 16 vCPUs (AMD EPYC).", "rev-vdW-DF2 force constants of an adsorbate by finite differences in the DFT code, 4 runs (136 atoms): 899 to 1,844 s each on 16 vCPUs (AMD EPYC, Intel Xeon)."]}